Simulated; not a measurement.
{"formula": "Cs2CdGe3S8", "space_group": "P2_12_12_1", "property": "relaxed structure and ground state", "method": {"name": "r²SCAN0", "program": "dft", "in_general": "The crystal is relaxed with density functional theory in a plane-wave PAW code, using r²SCAN0, a hybrid of r²SCAN with a quarter of exact exchange, with spin. DFT starts from a learned potential's guess (PET-MAD or PET-OMat) where that lies near the starting structure, and from the starting structure too where the guess goes far. A few collinear magnetic orders are tried wherever a moment survives, and the relaxation keeps the starting symmetry unless such an order lowers it. All this is at 0 K, for perfectly ordered crystals, without zero-point energy, spin–orbit coupling, a Hubbard U or long-range dispersion forces. Here r²SCAN relaxes each crystal first and searches its magnetic orders. r²SCAN0 then relaxes it again on a coarser k-mesh, and its energy is corrected to the usual mesh by the change that r²SCAN shows between the two. In HSE06, where we tested it, that leaves an error of about 2 meV per atom in an insulator, and up to 20 in a metal. Where both functionals give a crystal no moments and a gap of over 0.15 eV, and r²SCAN shows that the coarser mesh displaces its structure, that is corrected in the same way.", "caveats": ["Here k is in the reciprocal axes of the conventional cell. r²SCAN0 is meant for wide gaps. In our tests, those that it put under 5 eV were 0.8 eV too wide on average."]}, "values": {"volume_Å3_per_atom": 29.87, "density_g_per_cm3": 3.39, "formation_energy_eV_per_atom": -0.879, "band_gap_eV": 4.54, "least_direct_gap_eV": 4.54, "magnetic_order": "none"}, "structure": {"cell": {"a": 7.48, "b": 13.051, "c": 17.136}, "sites": [["Cs", "4a", 0.2257, 0.2043, 0.3503], ["Cs", "4a", 0.2467, 0.1342, 0.9434], ["Cd", "4a", 0.0286, 0.9953, 0.6512], ["Ge", "4a", 0.0302, 0.5325, 0.346], ["Ge", "4a", 0.2293, 0.5479, 0.6787], ["Ge", "4a", 0.2406, 0.5469, 0.0186], ["S", "4a", 0.0005, 0.1149, 0.7666], ["S", "4a", 0.0124, 0.428, 0.2403], ["S", "4a", 0.0063, 0.1047, 0.5282], ["S", "4a", 0.0149, 0.4224, 0.4486], ["S", "4a", 0.2094, 0.1259, 0.1514], ["S", "4a", 0.2063, 0.3855, 0.6364], ["S", "4a", 0.2334, 0.3835, 0.0592], ["S", "4a", 0.2344, 0.373, 0.8453]], "relaxed_in": "r²SCAN0", "starting_structure": "a measured one from the Crystallography Open Database", "before_relaxation": {"space_group": "P2_12_12_1", "cell": {"a": 7.419, "b": 12.51, "c": 17.084}, "sites": [["Cs", "4a", 0.231, 0.1928, 0.3487], ["Cs", "4a", 0.2479, 0.1322, 0.9452], ["Cd", "4a", 0.0298, 0.9992, 0.6518], ["Ge", "4a", 0.029, 0.5297, 0.3461], ["Ge", "4a", 0.2315, 0.5481, 0.6774], ["Ge", "4a", 0.239, 0.5552, 0.0172], ["S", "4a", 0.0041, 0.1182, 0.7701], ["S", "4a", 0.009, 0.4218, 0.2393], ["S", "4a", 0.0097, 0.1158, 0.5307], ["S", "4a", 0.0124, 0.4124, 0.448], ["S", "4a", 0.2104, 0.1294, 0.15], ["S", "4a", 0.2138, 0.3768, 0.6371], ["S", "4a", 0.2323, 0.3833, 0.056], ["S", "4a", 0.2336, 0.3716, 0.8437]]}}, "measured": ["Measured at an unlisted temperature: a = 7.419 Å, b = 12.510 Å and c = 17.084 Å (Morris et al., Chemistry of Materials, 2013; COD 4001809). The relaxed volume is 5.5% larger. In the measured cell, the relaxed fractional coordinates put every atom within 0.16 Å of its measured place."], "notes_on_the_results": {"notes": ["Relaxed Cs₂CdGe₃S₈: space group P2_12_12_1, 56 atoms in the primitive cell, 29.87 Å³ per atom, 3.39 g/cm³", "Neighbours: Cs1 has 10 S at 3.56 to 4.39 Å [1 more S at 4.86 Å]. Cs2 has 9 S at 3.54 to 3.90 Å. Cd has 4 S (1 at 2.52, 2 at 2.53 and 1 at 2.55 Å) [CdS₄ tetrahedron, angles 102 to 117°]. Ge1, Ge2 and Ge3 have 4 S at 2.14 to 2.27 Å [GeS₄ tetrahedron, angles 95 to 118°]. S1 and S5 have 1 Ge at 2.14 to 2.17 Å, 1 Cd at 2.52 to 2.53 Å (Ge–S–Cd 99 to 107°) and 2 Cs at 3.55 to 3.72 Å. S2 has 2 Ge at 2.22 and 2.27 Å (104° apart) and 3 Cs (1 at 3.81, 1 at 3.82 and 1 at 4.31 Å). S3 has 1 Ge at 2.15 Å, 1 Cd at 2.55 Å (Ge–S–Cd 100°) and 3 Cs (1 at 3.70, 1 at 3.87 and 1 at 3.90 Å). S4 and S6 have 2 Ge at 2.22 to 2.27 Å (85 to 105° apart) and 2 Cs at 3.66 to 4.06 Å. S7 has 2 Ge at 2.24 and 2.25 Å (84° apart) and 3 Cs (1 at 3.65, 1 at 3.81 and 1 at 3.85 Å). S8 has 1 Ge at 2.15 Å, 1 Cd at 2.53 Å (Ge–S–Cd 106°) and 1 Cs at 3.54 Å. The shortest Ge–Ge distance is 3.02 Å and Cd–Ge 3.56 Å.", "Formation energy: −0.879 eV per atom, from bcc Cs (space group Im-3m), hcp Cd (space group P6_3/mmc), Ge (space group Fd-3m) and orthorhombic S₈ (space group Fddd).", "Magnetism: no moments.", "r²SCAN had relaxed the crystal to 29.95 Å³ per atom.", "Band gap (r²SCAN0): 4.54 eV, direct, at a point near k = (0, 0.22, 0). The valence bands are as high at Γ, to within 0.01 eV. On this structure r²SCAN's gap is 2.87 eV, and direct. Here k is in the reciprocal axes of the conventional cell. r²SCAN0 is meant for wide gaps. In our tests, those that it put under 5 eV were 0.8 eV too wide on average."]}, "run_times": {"this_calculation": ["The learned potential PET-MAD, first guess at the structure, which DFT may not use (56 atoms): 31 s on 4 vCPUs (Intel Xeon).", "r²SCAN single point, 3 runs (56 atoms): from 32 s (8 k-points, spin-polarised) to 53 s (45 k-points) on 16 vCPUs (AMD EPYC), summing to 2.2 min.", "r²SCAN single point (56 atoms, 4 k-points): 38 s on 4 vCPUs (Intel Xeon).", "r²SCAN relaxation (56 atoms, 8 k-points, 6 steps): 27 s on 16 vCPUs (AMD EPYC).", "r²SCAN0 relaxation (56 atoms, 4 k-points, 7 steps): 4.5 min on 32 vCPUs (AMD EPYC).", "r²SCAN single point with band energies, 2 runs (56 atoms, 8 k-points): 32 s (bands at 13 k-points) and 93 s (bands at 28 k-points) on 16 vCPUs.", "r²SCAN0 single point with band energies (56 atoms, 4 k-points, bands at 3 k-points): 4.2 min on 32 vCPUs (AMD EPYC).", "Together these used 6.0 vCPU-hours."]}}